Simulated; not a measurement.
{"formula": "BaPr2ZnS5", "space_group": "I4/mcm", "property": "effective masses", "method": {"name": "r²SCAN without spin–orbit coupling or phonons, as the bare bands' conductivity masses, averaged over each edge's carriers at 300 K", "program": "Our DFT code and BoltzTraP2 26.3.1", "known_error": "We have no test with 4f electrons in the core, and in our tests against HSE06 with spin–orbit coupling, r²SCAN's mean masses were 8% off for the electrons of 12 semiconductors and 13% off for the holes of nine, which were mostly too light."}, "notes": ["A carrier's mass is the harmonic mean over directions.", "The distance to the next band is the least at one k-point, among the states within 0.1 eV of the edge.", "Real 4f levels, which are left out, can lie within the gap, and then take the place of a band edge.", "Coordinates of k are in the reciprocal axes of the conventional cell.", "The remaining notes are on the crystal's structure and ground state.", "Pr is calculated as trivalent, with its 4f electrons held in the core, so their moment and levels are left out. Its PAW file is pslibrary's, regenerated with an added f projector that was set by agreement with VASP.", "The gap in r²SCAN is typically 20 to 30% too narrow, by our tests."], "values": {"electron_mass_mₑ": 0.49, "electron_masses_by_direction_mₑ": {"in the ab plane": 0.38, "along c": 1.2}, "electron_density_of_states_mass_mₑ": 0.53, "effective_density_of_conduction_states_at_300_K_per_cm3": 9.7e+18, "conduction_bottom_at": "zone-boundary point k = (0, 0, 1)", "distance_to_the_next_conduction_band_eV": 0.85, "hole_mass_mₑ": 0.84, "hole_masses_by_direction_mₑ": {"in the ab plane": 0.89, "along c": 0.76}, "hole_density_of_states_mass_mₑ": 0.83, "effective_density_of_valence_states_at_300_K_per_cm3": 1.9e+19, "valence_top_at": "zone-boundary point k = (0, 0, 1)", "distance_to_the_next_valence_band_eV": 0.39}, "structure": {"cell": {"a": 7.947, "c": 13.659}, "sites": [["Ba", "4a", 0, 0, 0.25], ["Pr", "8h", 0.1621, 0.6621, 0], ["Zn", "4b", 0, 0.5, 0.25], ["S", "4c", 0, 0, 0], ["S", "16l", 0.1488, 0.6488, 0.3646]], "relaxed_in": "r²SCAN", "starting_structure": "a measured one from the Crystallography Open Database"}, "ground_state": {"method": "r²SCAN", "program": "our DFT code", "energy_above_hull_meV_per_atom": 5, "magnetic_order_without_4f_moments": "none"}, "run_times": {"this_property": ["Our DFT code, r²SCAN single point with band energies, 2 runs (18 atoms, 3×3×3 k-mesh): 11 s (bands at 3 k-points) and 18 s (bands at 20 k-points) on 4 vCPUs (AMD EPYC).", "Our DFT code, r²SCAN single point with band energies, 4 runs (18 atoms, 3×3×3 k-mesh): from 18 s (bands at 105 k-points) to 19 s (bands at 320 k-points) on 16 vCPUs (AMD EPYC), summing to 74 s.", "BoltzTraP2, band interpolation and Boltzmann transport (18 atoms, 5 bands, 216 irreducible k-points): 10 s on 4 vCPUs (AMD EPYC).", "Together these used 22 vCPU-minutes."]}}